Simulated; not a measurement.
{"formula": "MnNi2PdN", "space_group": "P4/mmm", "property": "magnetocrystalline anisotropy and orbital moments", "method": {"name": "r²SCAN with spin–orbit coupling, in the projected form, by second variation, summed by tetrahedra", "program": "dft", "known_error": "On 20 ferromagnetic metals in our tests, given their measured structures and orders, it had the measured easy direction for 16 and the anisotropy constant within a factor of two for 10, but another order can reverse its sign. r²SCAN has no unique form for spins that can tilt. On 60 random magnets with small cells, in the DFT code but with smearing, older PAW data and coarser k-meshes, the spin–orbit part in its multicollinear form, which we trust less, differed from the projected form's by a median of 21%, and had the other sign for 6. In the projected form, second variation came within 10% of self-consistent runs for 56 of the 58 of those that had both."}, "notes": ["The anisotropy is for 0 K, and includes the dipolar energy. We haven't tested the orbital moments against measurements.", "The remaining notes are on the crystal's structure and ground state.", "r²SCAN can give a metal moments that are too large, or that the real one lacks, and can choose the wrong order."], "caution": "The crystal's structure or ground state is in some doubt; see the notes after the results.", "structure": {"cell": {"a": 3.784, "c": 3.939}, "sites": [["Mn", "1a", 0, 0, 0], ["Ni", "2e", 0, 0.5, 0.5], ["Pd", "1c", 0.5, 0.5, 0], ["N", "1b", 0, 0, 0.5]], "relaxed_in": "r²SCAN", "starting_structure": "a calculated one from the Alexandria database"}, "values": {"anisotropy_constant_MJ_per_m3": -2.77, "anisotropy_energy_meV_per_magnetic_atom": -0.33, "easy_plane_at_right_angles_to": "c", "direction_is_clear_of_the_k_point_error": true, "field_that_turns_it_out_of_the_plane_T": 6.7, "spin_magnetisation_T": 1.04, "orbital_moments_μB": {"spins along c": {"Mn": 0.011, "Ni": 0.035, "Pd": 0.028}, "spins along a": {"Mn": 0.006, "Ni": 0.036, "Pd": 0.03}}}, "ground_state": {"method": "r²SCAN", "program": "dft", "energy_above_hull_meV_per_atom": 0, "magnetic_order": "ferromagnetic", "kind_of_order_is_decided_in_this_method": false}, "notes_on_the_results": {"notes": ["Spin–orbit coupling is added to the collinear state by second variation. In r²SCAN the spin moments within atomic spheres are Mn 3.31, Ni 0.52, Pd 0.31, N −0.07 μB. The magnetic atoms are taken to be those of Mn and Ni.", "The spins lie in the plane at right angles to c. Along c they cost 0.325 meV per magnetic atom more, so K = −2.77 MJ/m³, to within about 0.09 from the k-points and how they are summed.", "In meV per magnetic atom, the energy along a less that along c is made of −0.306 from spin–orbit coupling in second variation with smearing, −0.021 from removing the smearing and +0.002 from the dipolar fields between the atoms (without a sample's shape). Half the change in each element's spin–orbit energy is Mn −0.061, Ni −0.266, Pd +0.028, N +0.002. That splits what two elements cause together equally between them, and would add up to the first part if second order were exact.", "Orbital moments are means over a site's atoms, projected on orthogonalised (Löwdin) atomic orbitals, in second variation, and positive where parallel to the atom's spin.", "As a magnet it has no easy axis, and so no magnetic hardness.", "The dipolar part is summed over the spin density of the run without spin–orbit coupling. It leaves out each atom's field on itself, taking an atom to be all the points that lie nearest to it. With touching spheres as the atoms, it would be −0.006 meV per magnetic atom, in place of +0.002.", "In its projected form, r²SCAN sees the spin density only along the direction that is being tested, so a tilt of the spins away from that direction has no exchange field.", "The finest k-mesh has 5,488 points. The directions' energies are summed on it by tetrahedra, which have no smearing but converge more slowly with the k-mesh. The density, the spin and orbital moments and the elements' shares have a Gaussian smearing of 0.1 eV. The PAW data and the cutoff, of 561 eV, are the defaults of the DFT code.", "The remaining notes are on the crystal's structure and ground state.", "The magnetic order is undecided, since the lowest states are too close to rank with confidence."]}, "run_times": {"this_property": ["r²SCAN single point (5 atoms, 686 k-points, spin-polarised): 14 s on 4 vCPUs (Intel Xeon).", "NumPy and SciPy, dipolar sum over the spin density: 2 s on 4 vCPUs (Intel Xeon).", "r²SCAN single point with force-theorem magnetic anisotropy, continued from the converged state (5 atoms, 686 k-points, 5,488-point k-mesh for the non-self-consistent bands, spin-polarised): 64 s on 4 vCPUs (Intel Xeon).", "Together these used 5.3 vCPU-minutes."]}}